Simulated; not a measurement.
{"formula": "Sc2CoAuC", "space_group": "P4/mmm", "property": "orbital make-up of the electronic states", "method": {"name": "r²SCAN, with Löwdin's projections of the states", "program": "our DFT code", "known_error": "In our tests on 61 crystals, our DFT code and VASP agreed within 0.05 eV on a centre and 1 point on a share nine times in ten, but another choice of orbitals often changes a share by 10 to 60% of itself, and typically moves a centre by 0.1 eV, or by 0.3 for an early metal's d and 0.7 for a metal's p."}, "notes": ["Our DFT code projects the states on free atoms' orbitals, made orthogonal by Löwdin's method, and our own script averages over energy, so counts and shares are approximate.", "A shell's centre is the mean energy of the middle 80% of its filled states, over all its element's atoms, and its marks are the means around their 10% and 90% points. Its count includes its share of the bonds, so a formally empty shell has one too.", "Energies are from the Fermi level, and states are counted down to −12 eV, or −17 for Sc 3d and C 2p. A shell may have gaps between its marks, so its centre is a mean and needn't be a level. Weight in a distant band can pull a mark far out, and the centre too.", "Densities of states are of both spins, and are converged to about 5%, except beside narrow peaks and in dips. Those at the Fermi level are averaged over about 0.1 eV, so beside a steep edge they take in its tail.", "The rest of the states lies in shells that aren't named, such as most elements' outer s, or in no orbital, as between the atoms. Most metals' empty p shells aren't projected on, so their neighbours' counts and shares take in part of that weight.", "The d shell of Sc is wide enough to take in part of the neighbours' states, so its weight in the filled states and at the Fermi level can be too high.", "These states are calculated without spin–orbit coupling, which would split Au 5d.", "The remaining notes are on the crystal's structure and ground state.", "r²SCAN can give a metal moments that are too large, or that the real one lacks, and can choose the wrong order."], "structure": {"cell": {"a": 4.606, "c": 3.609}, "sites": [["Sc", "2e", 0, 0.5, 0.5], ["Co", "1a", 0, 0, 0], ["Au", "1c", 0.5, 0.5, 0], ["C", "1b", 0, 0, 0.5]], "relaxed_in": "r²SCAN", "starting_structure": "a calculated one from the Open Quantum Materials Database"}, "values": {"filled_shells": {"Sc 3d": {"electrons_per_atom": 1.8, "centre_eV": -2.65, "lower_mark_eV": -6.4, "upper_mark_eV": -0.4}, "Co 3d": {"electrons_per_atom": 7.7, "centre_eV": -2.48, "lower_mark_eV": -4.9, "upper_mark_eV": -1.0}, "Au 5d": {"electrons_per_atom": 9.6, "centre_eV": -5.07, "lower_mark_eV": -5.6, "upper_mark_eV": -4.1}, "C 2p": {"electrons_per_atom": 3.6, "centre_eV": -3.8, "lower_mark_eV": -5.9, "upper_mark_eV": -1.6}}, "states_at_the_fermi_level_per_eV_per_atom": 0.41, "mean_states_per_eV_per_atom_in_ranges_from_the_fermi_level": {"−1.5 to 0 eV": 0.59, "−0.3 to 0 eV": 0.43, "0 to 0.3 eV": 0.4, "0 to 1.5 eV": 0.76}, "shares_at_the_fermi_level_percent": {"Sc 3d": 42, "Co 3d": 28, "C 2p": 6, "Au 5d": 3, "the rest": 21}, "states_at_the_fermi_level_per_eV_per_atom_of_its_element": {"Sc 3d": 0.43, "Co 3d": 0.58, "Au 5d": 0.066, "C 2p": 0.12}}, "ground_state": {"method": "r²SCAN", "program": "our DFT code", "energy_above_hull_meV_per_atom": 0, "magnetic_order": "antiferromagnetic"}, "notes_on_the_results": {"notes": ["Within 1.5 eV of the Fermi level the density of states, per eV and atom and averaged over about 0.1 eV, is highest (1.28) at −1.45 eV. It stays above half of that from −2.83 to −1.32 eV, which reaches beyond those 1.5 eV. Within 1.5 eV of the Fermi level it is lowest (0.35) at +0.10 eV."]}, "run_times": {"this_property": ["Our DFT code, r²SCAN single point with density of states (10 atoms, 320 k-points, 1,764-point k-mesh for the density of states, spin-polarised): 32 s on 16 vCPUs (AMD EPYC)."]}}